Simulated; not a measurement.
{"formula": "NH4ScF4", "space_group": "Pnma", "property": "band gap", "method": {"name": "HSE06, without phonons or spin–orbit coupling, but for the values that name the coupling", "program": "dft"}, "values": {"band_gap_eV": 8.79, "gap_type": "direct", "valence_top_at": "Γ", "conduction_bottom_at": "Γ", "least_direct_gap_eV": 8.79, "band_gap_with_spin_orbit_eV": 8.79}, "structure": {"cell": {"a": 13.385, "b": 7.735, "c": 8.004}, "sites": [["N", "4c", 0.0054, 0.25, 0.1234], ["N", "4c", 0.0099, 0.25, 0.6256], ["H", "4c", 0.0511, 0.25, 0.021], ["H", "4c", 0.0537, 0.25, 0.521], ["H", "4c", 0.0496, 0.25, 0.2276], ["H", "4c", 0.0558, 0.25, 0.7279], ["H", "8d", 0.0333, 0.6396, 0.3734], ["H", "8d", 0.0377, 0.6395, 0.8772], ["Sc", "8d", 0.2489, 0.5002, 0.3743], ["F", "4c", 0.2841, 0.25, 0.3285], ["F", "4c", 0.2872, 0.25, 0.9201], ["F", "8d", 0.1037, 0.054, 0.3705], ["F", "8d", 0.1062, 0.0551, 0.8786], ["F", "8d", 0.2472, 0.5473, 0.1243]], "relaxed_in": "r²SCAN+rVV10", "starting_structure": "a measured one from the Crystallography Open Database"}, "ground_state": {"method": "r²SCAN+rVV10", "program": "dft", "energy_above_hull_meV_per_atom": 0, "band_gap_eV": 6.99, "magnetic_order": "none"}, "notes_on_the_results": {"notes": ["Spin–orbit coupling doesn't change the gap in r²SCAN on this structure, and so is taken not to change HSE06's."], "on_the_method": {"known_error": "In our tests on 19 halides to which it gave over 6 eV, HSE06 was 2 eV narrower than the measured gap on average."}}, "run_times": {"this_property": ["HSE06 single point with band energies (80 atoms, 8 k-points, bands at 4 k-points): 37 s on 32 vCPUs (AMD EPYC).", "r²SCAN single point, 2 runs (80 atoms): 11 s (18 k-points) and 18 s (75 k-points) on 16 vCPUs (AMD EPYC).", "r²SCAN single point with band energies, 2 runs (80 atoms, 18 k-points): 13 s (bands at 4 k-points) and 20 s (bands at 22 k-points) on 16 vCPUs (AMD EPYC).", "r²SCAN+SOC single point with band energies (80 atoms, 18 k-points, with a search for the band edges over many further k-points): 44 s on 16 vCPUs (AMD EPYC).", "Together these used 48 vCPU-minutes.", "Of these, the runs added for a study of the band edges with spin–orbit coupling (methods run: r²SCAN, r²SCAN+SOC) used 28 vCPU-minutes.", "A calculation may also rest on runs that weren't added for it."]}}